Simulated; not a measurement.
{"formula": "KNiAsF6", "space_group": "P3", "property": "electric field gradients and quadrupole couplings", "method": {"name": "r²SCAN+U (U = 2.4 eV on Ni)", "program": "our DFT code", "known_error": "In our tests on 74 crystals, none a known magnet or with a U, 83 quadrupole couplings lay typically 10% from the measured ones, but small ones can be far off, and in four salts with nearly degenerate d orbitals Fe's Mössbauer splittings were mostly 1.6 to 3 times too large."}, "notes": ["The gradients are for atoms at rest. Vzz is the tensor's principal value of largest size. A coupling is the size of eQVzz/h, for the isotope's tabulated quadrupole moment Q (Stone, IAEA, INDC(NDS)-0833, 2021). A site's number counts its element's sites in the structure's order.", "The gradient at Ni is less sure than the known error says. In our repeats of gradients over 0.3 × 10²¹ V/m² that passed our other checks, our DFT code's and VASP's sizes differed by over a quarter at 17 of 48 sites of Ni and 12 of 44 of Ir, against 4% of all others.", "The gradients are those of the magnetic state, whose order, uneven filling of the orbitals or slight distortion can give a site a gradient or an asymmetry that the structure's symmetry forbids. Where it makes a site's atoms differ, the largest is given. An NQR line leaves out the hyperfine field of that order, which would split it.", "The remaining notes are on the crystal's structure and ground state.", "In our tests on five chlorides and bromides, the gap in r²SCAN with a U was up to 1.5 eV too narrow. We have tested no fluoride, whose gap may be several eV too narrow.", "r²SCAN+U can choose the wrong magnetic order, or give one to a crystal that really has none."], "caution": "Some of these results are doubtful; see the notes after them.", "values": {"sites": {"K": {"Vzz_1e21_V_per_m2": -1.49, "asymmetry": 0.0, "isotope": "39K", "quadrupole_coupling_size_MHz": 2.17, "highest_NQR_line_MHz": 1.09}, "Ni": {"Vzz_1e21_V_per_m2": 0.91, "asymmetry": 0.0, "isotope": "61Ni", "quadrupole_coupling_size_MHz": 3.55, "highest_NQR_line_MHz": 1.77}, "As": {"Vzz_1e21_V_per_m2": -10.8, "asymmetry": 0.0, "Vzz_axis": "along c", "isotope": "75As", "quadrupole_coupling_size_MHz": 81.1, "highest_NQR_line_MHz": 40.5}, "F1": {"Vzz_1e21_V_per_m2": -6.07, "asymmetry": 0.89}, "F2": {"Vzz_1e21_V_per_m2": 12.2, "asymmetry": 0.39}}}, "structure": {"cell": {"a": 5.524, "c": 5.307}, "sites": [["K", "1a", 0, 0, 0], ["Ni", "1b", "1/3", "2/3", 0.4709], ["As", "1c", "2/3", "1/3", 0.4919], ["F", "3d", 0.0481, 0.3434, 0.6494], ["F", "3d", 0.4337, 0.3963, 0.2695]], "relaxed_in": "r²SCAN+U (U = 2.4 eV on Ni)", "starting_structure": "a calculated one from the Alexandria database"}, "ground_state": {"method": "r²SCAN+U", "program": "our DFT code", "energy_above_hull_meV_per_atom": 139, "magnetic_order": "ferromagnetic", "kind_of_order_is_decided_in_this_method": false}, "notes_on_the_results": {"notes": ["By Löwdin's projections, As's p orbital along the axis of Vzz holds 0.60 electrons, and the two across it 0.51 each on average. These counts move charge from anions to cations, so they compare only between sites with like neighbours, and to about 0.03 electron. In our tests an imbalance of under 0.2 electron followed the gradient poorly.", "Where the asymmetry is near 1, Vzz's sign and axis say little.", "The remaining notes are on the crystal's structure and ground state.", "The magnetic order is undecided, since the lowest states are too close to rank with confidence.", "The gap depends on the order: in r²SCAN+U and on the same k-points, another state, with opposed spins and no net moment, has a gap that is 0.09 eV wider."]}, "run_times": {"this_property": ["Our DFT code, r²SCAN+U single point with electric field gradients (9 atoms, 324 k-points, spin-polarised): 69 s on 4 vCPUs (Intel Xeon).", "Our DFT code, r²SCAN+U single point (9 atoms, 324 k-points, spin-polarised): 70 s on 4 vCPUs (Intel Xeon).", "Together these used 9.3 vCPU-minutes."]}}